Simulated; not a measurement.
{"formula": "MgCr2Te4", "space_group": "Fd-3m", "property": "phonon spectrum", "method": {"name": "harmonic phonons by finite displacements in r²SCAN+rVV10", "program": "The DFT code for the forces and phonopy 4.13 for the interpolation, with our own scripts for the force constants and sums", "known_error": "In our tests of r²SCAN on magnetic insulators, mostly with a U, the highest optical frequency at Γ, without any longitudinal shift, was typically 1% from the measured one and at worst 35% (17 crystals), and the entropy, which lacks the spins' part, up to 22% too low (4)."}, "notes": ["The force constants are from frozen waves at 3 distinct wavevectors, on a superlattice that is at least 16 Å across.", "The sums over the modes are given whether or not the crystal survives to each temperature, and leave out anharmonicity, thermal expansion and the spins' part.", "An instability between the calculated wavevectors could be missed, as could a weak one to a uniform strain.", "The Debye temperature is that of a Debye spectrum with the same mean frequency, and can lie far from the usual one, which rests on the sound waves.", "The dispersion's lines are in the reciprocal axes of the conventional cell, and run from Γ up to the wave that doubles the primitive cell. A point with * is interpolated, which is least sure for the lowest branches, and can make a real mode imaginary. Without the LO–TO splitting, its longitudinal modes may be too low at ζ = 0, and any interpolated point is less sure.", "The values leave out spin–orbit coupling.", "The remaining notes are on the crystal's structure and ground state.", "Without a U, the gap in r²SCAN+rVV10 of a compound with moments on an open d shell can be several times too narrow.", "With spin–orbit coupling a gap in r²SCAN+rVV10 is usually too narrow, so it needn't be nearer the real one than the gap without.", "r²SCAN+rVV10 can choose the wrong magnetic order, or give one to a crystal that really has none."], "caution": "Some of these results are doubtful; see the notes after them.", "structure": {"origin_choice": 2, "cell": {"a": 11.572}, "sites": [["Mg", "8a", 0.125, 0.125, 0.125], ["Cr", "16d", 0.5, 0.5, 0.5], ["Te", "32e", 0.2626, 0.2626, 0.2626]], "relaxed_in": "r²SCAN+rVV10", "starting_structure": "a calculated one, made by putting other elements into a structure from the Materials Project or the Crystallography Open Database and relaxing it with the learned potential PET-OMat"}, "values": {"has_imaginary_modes": false, "highest_frequency_cm-1": 270, "optical_frequencies_at_gamma_cm-1": [64, 64, 64, 79, 79, 79, 94, 94, 94, 98, 98, 98, 106, 106, 106, 106, 125, 125, 125, 147, 163, 212, 212, 215, 215, 215, 224, 224, 224, 245, 245, 245, 254, 254, 254, 254, 263, 263, 263], "frequencies_at_zone_boundary_cm-1": {"L": [35, 35, 57, 57, 57, 82, 82, 82, 86, 89, 89, 102, 103, 103, 105, 110, 110, 113, 113, 119, 119, 119, 139, 145, 211, 213, 213, 218, 218, 222, 222, 233, 233, 237, 238, 242, 256, 256, 256, 256, 258, 270], "X": [48, 48, 55, 55, 80, 80, 81, 81, 84, 84, 97, 97, 106, 106, 107, 107, 112, 112, 117, 117, 119, 119, 138, 138, 212, 212, 214, 214, 222, 222, 228, 228, 231, 231, 237, 237, 253, 253, 257, 257, 263, 263]}, "dispersion_cm-1": {"(ζ, 0, 0)": {"ζ = 0": [0, 0, 0, 64, 64, 64, 79, 79, 79, 94, 94, 94, 98, 98, 98, 106, 106, 106, 106, 125, 125, 125, 147, 163, 212, 212, 215, 215, 215, 224, 224, 224, 245, 245, 245, 254, 254, 254, 254, 263, 263, 263], "ζ = 1/2*": [31, 31, 50, 61, 61, 71, 80, 80, 86, 91, 94, 96, 96, 105, 105, 106, 107, 109, 113, 120, 120, 121, 144, 152, 212, 213, 214, 215, 215, 225, 225, 227, 239, 239, 240, 247, 255, 255, 259, 259, 260, 262], "ζ = 1": [48, 48, 55, 55, 80, 80, 81, 81, 84, 84, 97, 97, 106, 106, 107, 107, 112, 112, 117, 117, 119, 119, 138, 138, 212, 212, 214, 214, 222, 222, 228, 228, 231, 231, 237, 237, 253, 253, 257, 257, 263, 263]}, "(ζ, ζ, 0)": {"ζ = 0": [0, 0, 0, 64, 64, 64, 79, 79, 79, 94, 94, 94, 98, 98, 98, 106, 106, 106, 106, 125, 125, 125, 147, 163, 212, 212, 215, 215, 215, 224, 224, 224, 245, 245, 245, 254, 254, 254, 254, 263, 263, 263], "ζ = 1/2*": [33, 45, 56, 59, 64, 73, 78, 82, 84, 91, 93, 103, 103, 104, 105, 109, 109, 111, 114, 116, 119, 120, 142, 144, 211, 212, 213, 217, 218, 222, 226, 232, 233, 235, 240, 241, 254, 256, 257, 257, 260, 265], "ζ = 1": [48, 48, 55, 55, 80, 80, 81, 81, 84, 84, 97, 97, 106, 106, 107, 107, 112, 112, 117, 117, 119, 119, 138, 138, 212, 212, 214, 214, 222, 222, 228, 228, 231, 231, 237, 237, 253, 253, 257, 257, 263, 263]}, "(ζ, ζ, ζ)": {"ζ = 0": [0, 0, 0, 64, 64, 64, 79, 79, 79, 94, 94, 94, 98, 98, 98, 106, 106, 106, 106, 125, 125, 125, 147, 163, 212, 212, 215, 215, 215, 224, 224, 224, 245, 245, 245, 254, 254, 254, 254, 263, 263, 263], "ζ = 1/4*": [22, 22, 50, 61, 64, 64, 81, 81, 87, 89, 89, 98, 101, 101, 102, 108, 108, 111, 111, 119, 122, 122, 145, 154, 212, 212, 213, 216, 216, 224, 224, 229, 239, 239, 244, 247, 254, 254, 259, 259, 260, 262], "ζ = 1/2": [35, 35, 57, 57, 57, 82, 82, 82, 86, 89, 89, 102, 103, 103, 105, 110, 110, 113, 113, 119, 119, 119, 139, 145, 211, 213, 213, 218, 218, 222, 222, 233, 233, 237, 238, 242, 256, 256, 256, 256, 258, 270]}}, "density_of_states": {"bin_width_cm-1": 20, "percent_of_modes": [0, 2, 7, 7, 12, 22, 4, 3, 0, 0, 12, 15, 13, 4]}, "mean_frequency_cm-1": 155, "mean_frequency_by_element_cm-1": {"Mg": 232, "Cr": 206, "Te": 110}, "debye_temperature_of_the_mean_frequency_K": 297, "widest_gap_cm-1": 47, "branch_groups": [{"branches": 22, "range_cm-1": [0, 125], "kinetic_energy_percent": {"Te": 89}}, {"branches": 2, "range_cm-1": [136, 163], "kinetic_energy_percent": {"Te": 95}}, {"branches": 18, "range_cm-1": [210, 270], "kinetic_energy_percent": {"Cr": 58, "Mg": 28, "Te": 14}}], "zero_point_energy_meV_per_atom": 28.8, "vibrational_free_energy_meV_per_atom": {"50 K": 28, "100 K": 23, "200 K": 2, "298 K": -31, "600 K": -174, "1000 K": -423}, "vibrational_entropy_J_per_K_mol_atoms": {"50 K": 4.8, "100 K": 13.5, "200 K": 27.2, "298 K": 36.4, "600 K": 53.3, "1000 K": 65.9}, "isochoric_heat_capacity_J_per_K_mol_atoms": {"50 K": 8.6, "100 K": 16.6, "200 K": 22.1, "298 K": 23.6, "600 K": 24.6, "1000 K": 24.8}, "isochoric_specific_heat_at_298_K_J_per_g_K": 0.259, "mean_on_site_force_constant_N_per_m": {"Mg": 82, "Cr": 139, "Te": 110}, "rms_displacement_along_one_axis_at_298_K_Å": {"Mg": 0.11, "Cr": 0.094, "Te": 0.098}, "rms_displacement_along_one_axis_at_0_K_Å": {"Mg": 0.059, "Cr": 0.044, "Te": 0.039}}, "ground_state": {"method": "r²SCAN+rVV10", "program": "dft", "energy_above_hull_meV_per_atom": 16, "magnetic_order": "ferromagnetic"}, "notes_on_the_results": {"notes": ["No Born charges could be had, so the LO–TO splitting is left out near Γ, and the top of each band of modes may be too low. So may the highest frequency, and any gap between the bands may be too wide or not be real.", "The zone's boundary is listed only where a wave doubles the cell. The softest mode there has 82% of its kinetic energy on Te and 16% on Cr, and moves the atoms mostly across the wavevector. Te moves furthest.", "The forces are those of its calculated ferromagnetic order at 0 K."]}, "run_times": {"this_property": ["r²SCAN+rVV10 single point (14 atoms, 128 k-points, spin-polarised): 33 s on 4 vCPUs (AMD EPYC).", "r²SCAN+rVV10 single point, 14 runs (spin-polarised): from 51 s (14 atoms, 128 k-points) to 2.4 min (28 atoms, 64 k-points) on 16 vCPUs (AMD EPYC), summing to 23 min.", "PBEsol+U single point, 13 runs (14 atoms, spin-polarised): from 6 s (16 k-points, light settings) to 21 s (6×6×6 k-mesh) on 4 vCPUs (AMD EPYC), summing to 2.8 min.", "PBEsol+U search for the lowest filling of the orbitals, 2 runs (14 atoms, 2×2×2 k-mesh, spin-polarised, light settings): 10 to 68 s each on 4 vCPUs (AMD EPYC).", "PBEsol+U relaxation (14 atoms, 5×5×5 k-mesh, spin-polarised, 5 steps): 11 s on 16 vCPUs (AMD EPYC).", "PBEsol+U single point with band energies, 2 runs (14 atoms, 6×6×6 k-mesh, spin-polarised): 15 s (bands at 29 k-points) and 29 s (bands at 84 k-points) on 16 vCPUs (AMD EPYC).", "PBEsol+U single point with band energies, 2 runs (14 atoms, 6×6×6 k-mesh, spin-polarised): 33 s (bands at 9 k-points) and 35 s (bands at 7 k-points) on 4 vCPUs (AMD EPYC).", "phonopy, phonon spectrum and thermal properties from given force constants (14 atoms): 1 s on 4 vCPUs (Intel Xeon).", "phonopy, phonon density of states from given force constants (14 atoms): 1 s on 4 vCPUs (Intel Xeon).", "phonopy, phonon dispersion from given force constants (14 atoms): 1 s on 4 vCPUs (AMD EPYC).", "Together these used 6.9 vCPU-hours."]}}